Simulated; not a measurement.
{"material": "amorphous SiO₂/largely crystalline HfO₂ with an oxide layer of 75% Sr and 25% Ti", "family": "dipole layers between amorphous silica and largely crystalline hafnia", "design": {"dopant": "Ti", "codopant": "Sr", "share": 75}, "added_cations_1e14_per_cm2": {"Sr": 5.44, "Ti": 1.81}, "method": "Learned potentials made this structure. NEP89 quenched the two films, and PET-MAD relaxed them, and then, with every mass set to 25 u, melted the middle of the stack at 5000 K, held it at 3200 K for 4.5 ps, cooled it to 1400 K in 9 ps and then to 100 K, and relaxed it. r²SCAN at 500 eV (PAW, Γ point, dipole correction) then relaxed it for up to 12 steps, towards 0.12 eV/Å. Atoms tagged 0 stayed where the potentials put them, and those tagged 2 moved as one body. The undoped stacks' and crystalline oxides' values were calculated beforehand in the DFT code, with the same PAW files. A threshold shift is the vacuum step of a blank, which is the same stack with a layer of HfO₂, less this stack's.", "check_against_measurements": "This method missed its check: for six elements, differences between mean shifts were 0.32 V off, where 0.25 was allowed and predicting no change gives 0.44. That supports a large change's direction, and not its size. The other quantities are unchecked. Measured with Sr alone, in other stacks: the most negative of five caps of unknown dose (Kirsch et al., Applied Physics Letters, 2008), whose shifts were 0.25 to 0.6 V in size (Sivasubramani et al., VLSI Symposium 2007). Measured with Ti alone, in other stacks: about +0.25 V for 1 nm of its oxide (Maeng et al., Applied Physics Letters 96, 082905, 2010).", "limits": "There is no silicon channel, gate metal or fixed charge, and the layer was put at the interface by hand. The potentials have no explicit long-range electrostatics. PET-MAD's energies favour large dipoles more than r²SCAN's do, so it probably exaggerates differences between layers. The slab's free faces can set its gap. The melt's height is fixed by an assumed volume for each oxide, which the added thickness mostly repeats.", "note": "This is one small glass. Its step scatters from glass to glass by 0.6 to 1.2 V, depending on the layer, so only the mean of many is a prediction. A state's shares are as the DFT code divides it among the atoms, and another division would give other shares.", "zero_of_the_shifts": "The blank only adds HfO₂ to HfO₂, which should shift nothing, yet its vacuum step lies 0.26 ± 0.05 V from that of the stack with no layer, for an unknown cause. So the zero of these shifts is unsure by about that much, and those from the blank were mostly more negative than the measured ones.", "threshold_shift_of_all_cells_V": {"mean": -0.927, "standard_error": 0.08, "cells": 128, "mean_from_the_stack_with_no_layer": -0.662}, "r2SCAN": {"vacuum_step_hafnia_less_silica_eV": -0.52, "slab_gap_eV": 3.057, "highest_filled_state_shares": {"O": 0.94, "Si": 0.04, "Hf": 0.0, "Sr": 0.02, "Ti": 0.0}, "lowest_empty_state_shares": {"O": 0.18, "Si": 0.01, "Hf": 0.04, "Sr": 0.0, "Ti": 0.77}, "threshold_shift_V": -0.898, "largest_force_left_eV_per_angstrom": 0.109, "dopants": {"Sr": {"effective_coordination_number": 5.06, "oxygen_bond_angstrom": 2.515, "share_of_its_oxygens_on_Si": 0.88, "share_of_its_oxygens_on_Hf": 0.36}, "Ti": {"effective_coordination_number": 4.77, "oxygen_bond_angstrom": 1.919, "share_of_its_oxygens_on_Si": 0.55, "share_of_its_oxygens_on_Hf": 0.55}}, "Si_O_Si_bridges": 35, "oxygens_on_one_Si": 28, "O_O_bonds": 0}, "structure_from_the_learned_potentials": {"cell_angstrom": [10.5, 10.5, 29.0], "elements": "O O O O O O Si O O O O O Si Si O O Si O O Si O O Si Si O O O Si O Si Si O O O O O Si O O O Si O O Si Si Si O Si Si Si Si Si O O Si Si O O O O O Si O O Si O O O O O O O Hf O Hf Hf O Hf Hf Hf O Hf O O O O O O O Hf Hf O Hf Hf O O O O Hf O O O Hf O O O O Hf O O O O O Hf O O O Hf Hf Hf O Hf O O O Hf Hf O O O O O O O O O O Hf Hf O O O Hf O O O O Sr O O Ti Sr Sr Sr O O Sr O Ti O O Sr", "tags": "110111010000111101000011111101010110011010100010111110011111100110000001211121212222122121212111212211212112111221112111122221221122122221211122111111111111111111", "positions_angstrom": [[4.653, 9.271, 12.355], [2.903, 0.838, 12.728], [5.738, 10.232, 6.264], [2.693, 7.962, 15.129], [2.439, 1.405, 17.98], [4.73, 1.414, 10.456], [6.43, 6.566, 7.492], [2.428, 5.752, 13.336], [1.25, 0.537, 7.377], [0.655, 1.933, 5.257], [3.642, 8.702, 6.702], [6.142, 5.999, 9.014], [5.427, 7.79, 12.492], [4.704, 6.236, 9.85], [10.082, 1.171, 9.02], [5.477, 0.19, 15.142], [0.728, 7.141, 7.893], [2.241, 1.861, 9.424], [9.621, 7.134, 5.347], [8.644, 1.46, 8.232], [10.139, 5.967, 7.651], [3.02, 0.403, 5.584], [2.335, 4.803, 14.772], [9.664, 1.386, 12.916], [5.027, 7.163, 13.93], [10.044, 4.32, 10.034], [9.772, 2.393, 11.668], [9.141, 8.234, 15.407], [0.461, 9.756, 5.152], [4.058, 7.145, 15.226], [0.999, 1.764, 8.414], [3.906, 4.877, 9.947], [2.16, 6.698, 7.241], [0.925, 7.312, 9.466], [7.704, 4.058, 11.423], [4.944, 6.432, 6.778], [1.363, 0.512, 5.761], [8.037, 2.488, 9.368], [8.403, 2.009, 16.375], [7.773, 0.113, 8.006], [3.535, 0.816, 9.632], [8.379, 9.39, 5.835], [0.058, 6.88, 12.447], [7.14, 9.61, 6.892], [4.124, 10.233, 6.642], [3.674, 7.267, 7.413], [2.745, 0.831, 15.236], [10.28, 2.947, 6.242], [1.693, 7.37, 18.836], [8.163, 2.919, 15.092], [3.132, 9.846, 12.075], [8.941, 3.383, 10.628], [9.347, 4.018, 14.902], [0.056, 8.493, 7.298], [9.87, 8.713, 5.845], [4.242, 0.886, 15.976], [9.285, 10.432, 12.404], [2.036, 8.754, 12.533], [6.999, 8.004, 12.441], [6.773, 3.769, 15.212], [0.551, 1.44, 13.83], [9.252, 5.818, 6.294], [8.962, 2.128, 6.78], [4.956, 6.787, 11.336], [2.167, 1.686, 13.917], [9.746, 4.379, 5.651], [3.961, 7.389, 9.008], [6.796, 8.162, 7.556], [7.65, 5.815, 6.7], [4.055, 0.388, 8.135], [0.745, 3.134, 7.557], [2.854, 10.05, 10.466], [5.146, 6.664, 22.318], [1.666, 6.454, 20.251], [5.428, 4.045, 16.703], [9.016, 7.66, 18.568], [5.146, 2.78, 23.792], [6.437, 9.576, 16.619], [3.396, 4.076, 23.422], [8.581, 2.089, 18.35], [1.646, 2.78, 23.794], [6.897, 9.327, 23.419], [10.396, 0.297, 22.033], [6.896, 2.826, 21.837], [4.972, 7.905, 16.414], [5.149, 8.032, 23.789], [5.146, 10.472, 23.844], [8.54, 1.057, 20.22], [3.394, 2.825, 21.837], [4.809, 7.465, 18.443], [3.396, 9.326, 23.419], [7.134, 0.357, 18.052], [6.894, 4.076, 23.421], [10.24, 4.825, 19.602], [5.161, 1.002, 20.162], [6.714, 3.385, 18.153], [3.396, 0.298, 22.03], [10.32, 3.615, 17.882], [8.644, 6.662, 22.319], [10.4, 8.076, 21.833], [1.722, 0.464, 20.266], [6.906, 8.223, 18.21], [10.396, 9.324, 23.42], [4.469, 2.44, 16.158], [3.397, 5.548, 22.032], [7.741, 9.088, 15.142], [3.045, 6.326, 18.35], [1.646, 6.662, 22.317], [3.783, 3.802, 18.346], [1.592, 3.889, 19.662], [8.909, 6.633, 15.369], [8.647, 8.031, 23.79], [8.646, 10.473, 23.848], [7.106, 5.06, 19.239], [8.567, 5.649, 17.886], [8.622, 9.082, 19.933], [10.397, 2.824, 21.839], [10.106, 5.141, 16.351], [10.326, 10.314, 19.906], [3.292, 4.997, 19.872], [10.165, 0.801, 18.236], [5.147, 1.413, 22.319], [3.397, 8.075, 21.835], [1.646, 5.222, 23.844], [5.146, 5.222, 23.846], [6.813, 10.048, 19.887], [1.646, 1.412, 22.321], [8.648, 2.781, 23.794], [4.422, 10.47, 17.335], [0.012, 8.581, 14.624], [8.642, 5.222, 23.848], [6.895, 5.548, 22.032], [2.794, 8.637, 18.522], [6.9, 8.077, 21.834], [1.646, 8.03, 23.788], [6.899, 0.3, 22.031], [1.647, 10.471, 23.847], [3.536, 0.105, 19.342], [10.395, 4.076, 23.423], [2.496, 3.281, 13.957], [5.162, 6.056, 20.104], [8.723, 6.312, 20.192], [8.648, 1.413, 22.322], [10.394, 5.548, 22.034], [9.447, 8.715, 16.935], [5.826, 5.757, 17.738], [3.817, 5.462, 15.519], [8.304, 5.878, 12.992], [5.014, 9.066, 19.67], [0.438, 6.369, 18.095], [2.029, 3.112, 17.883], [6.931, 10.374, 13.088], [1.197, 9.824, 16.519], [0.131, 8.992, 10.931], [8.333, 1.891, 13.807], [1.014, 5.874, 15.141], [1.516, 5.301, 10.81], [1.783, 3.952, 16.246], [1.292, 7.308, 13.666], [8.612, 3.716, 19.776], [0.445, 8.522, 19.07], [5.813, 3.388, 10.057]]}, "structure_after_r2SCAN": {"cell_angstrom": [10.5, 10.5, 29.0], "elements": "O O O O O O Si O O O O O Si Si O O Si O O Si O O Si Si O O O Si O Si Si O O O O O Si O O O Si O O Si Si Si O Si Si Si Si Si O O Si Si O O O O O Si O O Si O O O O O O O Hf O Hf Hf O Hf Hf Hf O Hf O O O O O O O Hf Hf O Hf Hf O O O O Hf O O O Hf O O O O Hf O O O O O Hf O O O Hf Hf Hf O Hf O O O Hf Hf O O O O O O O O O O Hf Hf O O O Hf O O O O Sr O O Ti Sr Sr Sr O O Sr O Ti O O Sr", "tags": "110111010000111101000011111101010110011010100010111110011111100110000001211121212222122121212111212211212112111221112111122221221122122221211122111111111111111111", "positions_angstrom": [[4.315, 9.074, 12.269], [2.556, 0.692, 12.581], [5.738, 10.232, 6.264], [2.324, 7.799, 14.966], [2.005, 1.211, 17.812], [4.657, 1.22, 10.548], [6.43, 6.566, 7.492], [2.09, 5.607, 13.176], [1.25, 0.537, 7.377], [0.655, 1.933, 5.257], [3.642, 8.702, 6.702], [6.142, 5.999, 9.014], [5.14, 7.629, 12.433], [4.644, 6.141, 9.768], [10.074, 1.194, 9.019], [5.087, 0.006, 14.976], [0.728, 7.141, 7.893], [2.244, 1.847, 9.424], [9.621, 7.134, 5.347], [8.644, 1.46, 8.232], [10.139, 5.967, 7.651], [3.02, 0.403, 5.584], [1.949, 4.649, 14.603], [9.327, 1.285, 12.76], [4.712, 6.996, 13.853], [9.87, 4.332, 9.994], [9.58, 2.376, 11.608], [8.758, 8.076, 15.274], [0.461, 9.756, 5.152], [3.68, 6.968, 15.094], [0.999, 1.764, 8.414], [3.835, 4.784, 9.682], [2.16, 6.698, 7.241], [0.912, 7.29, 9.461], [7.497, 3.998, 11.332], [4.944, 6.432, 6.778], [1.363, 0.512, 5.761], [7.946, 2.468, 9.309], [7.999, 1.826, 16.185], [7.773, 0.113, 8.006], [3.472, 0.717, 9.636], [8.379, 9.39, 5.835], [-0.249, 6.771, 12.258], [7.14, 9.61, 6.892], [4.124, 10.233, 6.642], [3.674, 7.267, 7.413], [2.361, 0.646, 15.08], [10.28, 2.947, 6.242], [1.277, 7.157, 18.676], [7.768, 2.759, 14.916], [2.822, 9.693, 11.949], [8.776, 3.376, 10.57], [8.94, 3.867, 14.751], [0.056, 8.493, 7.298], [9.87, 8.713, 5.845], [3.859, 0.702, 15.811], [8.913, 10.378, 12.151], [1.686, 8.638, 12.375], [6.699, 7.91, 12.366], [6.361, 3.572, 15.034], [0.185, 1.247, 13.715], [9.252, 5.818, 6.294], [8.962, 2.128, 6.78], [4.742, 6.537, 11.322], [1.798, 1.519, 13.773], [9.746, 4.379, 5.651], [3.961, 7.389, 9.008], [6.796, 8.162, 7.556], [7.65, 5.815, 6.7], [4.055, 0.388, 8.135], [0.745, 3.134, 7.557], [2.693, 9.94, 10.331], [4.713, 6.398, 22.148], [1.233, 6.216, 20.079], [5.035, 3.86, 16.527], [8.589, 7.451, 18.4], [4.712, 2.514, 23.621], [6.03, 9.373, 16.458], [2.962, 3.81, 23.251], [8.163, 1.851, 18.164], [1.213, 2.514, 23.624], [6.464, 9.061, 23.249], [9.963, 0.031, 21.863], [6.462, 2.56, 21.667], [4.56, 7.708, 16.301], [4.715, 7.766, 23.619], [4.712, 10.206, 23.673], [8.113, 0.825, 20.048], [2.961, 2.559, 21.666], [4.408, 7.233, 18.311], [2.963, 9.06, 23.249], [6.73, 0.153, 17.886], [6.46, 3.81, 23.251], [9.812, 4.604, 19.416], [4.729, 0.784, 19.989], [6.296, 3.163, 17.97], [2.963, 0.032, 21.859], [9.936, 3.398, 17.699], [8.211, 6.396, 22.149], [9.966, 7.81, 21.663], [1.297, 0.239, 20.084], [6.517, 8.017, 18.033], [9.963, 9.058, 23.25], [4.068, 2.258, 15.984], [2.964, 5.283, 21.862], [7.369, 8.942, 15.009], [2.642, 6.12, 18.204], [1.212, 6.396, 22.147], [3.351, 3.604, 18.161], [1.174, 3.67, 19.482], [8.525, 6.478, 15.261], [8.213, 7.765, 23.62], [8.212, 10.207, 23.678], [6.701, 4.815, 19.078], [8.204, 5.4, 17.747], [8.204, 8.853, 19.778], [9.964, 2.558, 21.669], [9.756, 4.951, 16.194], [9.904, 10.092, 19.739], [2.866, 4.765, 19.706], [9.744, 0.57, 18.061], [4.714, 1.147, 22.148], [2.964, 7.809, 21.664], [1.212, 4.956, 23.674], [4.712, 4.956, 23.676], [6.406, 9.828, 19.726], [1.213, 1.146, 22.151], [8.214, 2.515, 23.624], [4.012, 10.292, 17.171], [-0.382, 8.411, 14.456], [8.209, 4.956, 23.677], [6.461, 5.282, 21.861], [2.364, 8.434, 18.359], [6.466, 7.811, 21.664], [1.212, 7.764, 23.618], [6.465, 0.034, 21.861], [1.214, 10.205, 23.676], [3.118, -0.11, 19.166], [9.962, 3.81, 23.253], [2.114, 3.118, 13.806], [4.74, 5.817, 19.944], [8.296, 6.079, 20.02], [8.215, 1.147, 22.152], [9.96, 5.282, 21.863], [9.09, 8.535, 16.798], [5.455, 5.549, 17.584], [3.417, 5.296, 15.376], [8.043, 5.787, 12.874], [4.607, 8.854, 19.494], [0.055, 6.172, 17.897], [1.601, 2.917, 17.705], [6.545, 10.3, 12.876], [0.824, 9.64, 16.376], [-0.237, 8.847, 10.824], [7.966, 1.764, 13.612], [0.612, 5.713, 14.919], [1.409, 5.228, 10.71], [1.343, 3.822, 16.068], [0.938, 7.175, 13.518], [8.208, 3.467, 19.598], [0.024, 8.291, 18.946], [5.652, 3.238, 10.002]]}, "run_times": ["melt and quench of 2 cells with the learned potential PET-MAD, 64 runs (162 atoms): 2,042 to 5,028 s each on 4 vCPUs (AMD EPYC, Intel Xeon).", "r²SCAN relaxation, 128 runs (162 atoms): 118 to 1,230 s each on 16 vCPUs (AMD EPYC, Intel Xeon).", "HSE06 single point, 4 runs (162 atoms): 370 to 527 s each on 16 vCPUs (AMD EPYC)."]}